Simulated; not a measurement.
{"formula": "WSCl4", "space_group": "P-1", "property": "refractive index and optical absorption", "method": {"name": "r²SCAN+U+rVV10 by independent particles, moved to HSE06's gap, without excitons, local fields, phonons or spin–orbit coupling", "program": "dft", "known_error": "In our tests on three crystals of molecules or rare-gas atoms the refractive index was 6 to 9% too high, partly because their relaxed cells are denser than the measured ones."}, "notes": ["If p, d or f levels of W form a band edge, spin–orbit coupling mixes them, which can brighten a weak or forbidden transition, though not one that parity forbids, and can shrink the spread between polarisations.", "The onsets rest on HSE06's gap, which is too narrow in such crystals, and leave out excitons, which lower a real edge and so take back much of that error, or reverse it. In our two tests, that gap lay 0.3 and 0.4 eV above the measured edge of absorption.", "Coordinates of k are in the reciprocal axes of the conventional cell.", "The remaining notes are on the crystal's structure and ground state.", "In our tests on five chlorides and bromides, the gap in r²SCAN with a U was up to 1.5 eV too narrow."], "structure": {"cell": {"a": 6.046, "b": 6.883, "c": 8.181, "alpha": 75.89, "beta": 68.71, "gamma": 86.11}, "sites": [["W", "2i", 0.1393, 0.2599, 0.2819], ["S", "2i", 0.3118, 0.5376, 0.203], ["Cl", "2i", 0.0792, 0.2338, 0.0277], ["Cl", "2i", 0.1208, 0.1565, 0.5819], ["Cl", "2i", 0.2511, 0.655, 0.6042], ["Cl", "2i", 0.4514, 0.0488, 0.2136]], "relaxed_in": "r²SCAN+U+rVV10 (U = 3 eV on W)", "starting_structure": "a calculated one from the Materials Project"}, "values": {"refractive_index_at_long_wavelengths": 2.27, "electronic_permittivity": 5.17, "refractive_index_at_589_nm": 2.49, "refractive_index_at_589_nm_by_polarisation": {"at 32° from c": 2.36, "at 56° from a": 2.46, "at 25° from b": 2.64}, "birefringence_at_long_wavelengths": 0.196, "birefringence_at_589_nm": 0.277, "abbe_number": 6.1, "onset_of_direct_absorption_at_1_per_μm_eV": 2.78, "onset_above_band_gap_eV": 0.02, "onset_of_direct_absorption_at_10_per_μm_eV": 2.96, "direct_absorption_at_589_nm_per_μm": 0, "efficiency_of_an_ideal_solar_cell_0.5_μm_thick_by_direct_absorption_percent": 7.4}, "ground_state": {"method": "r²SCAN+U+rVV10", "program": "dft", "energy_above_hull_meV_per_atom": 42, "magnetic_order": "none"}, "notes_on_the_results": {"notes": ["Every transition is moved up by 0.44 eV, which makes the least direct gap 2.76 eV, as in HSE06. That is also its band gap.", "The transition across r²SCAN+U+rVV10's least direct gap, at the zone-boundary point k = (0.5, 0, 0), is weak: its Kane energy 2|p|²/m is 0.21 eV, as a mean over polarisations. The first transition at that point whose mean Kane energy is 1 eV or more lies 0.63 eV higher.", "Some polarisation reaches 1 per μm at 2.76 eV, and at 2.88 eV all of them do, a spread of 0.12 eV. The first polarisation lies at 33° from b and the last at 29° from a, 72° apart.", "Up to 10 eV, the mean ε₂, smoothed by 0.1 eV, has peaks of 8.9 at 3.8 eV, 3.9 at 6.7 eV and 3.5 at 8.0 eV.", "Sunlight (AM1.5G) offers 3.5 mA/cm² above the band gap of 2.76 eV, of which a film 500 nm thick on a mirror, with no reflection at its front, absorbs 3.3. With only the radiative loss of a perfect absorber with that gap, a film's efficiency would be 7.4%."]}, "run_times": {"this_property": ["HSE06 single point with band energies (12 atoms, 36 k-points, bands at 8 k-points): 13 s on 16 vCPUs (AMD EPYC).", "r²SCAN+U+rVV10 single point with independent-particle optics (12 atoms, 144 k-points, 72-point k-mesh for the optics, 114 bands, k·p interpolation between the k-points): 39 s on 16 vCPUs (Intel Xeon).", "r²SCAN+U+rVV10 single point with independent-particle optics (12 atoms, 144 k-points, 1 k-point for the optics, 32 empty bands): 14 s on 16 vCPUs (AMD EPYC).", "Together these used 18 vCPU-minutes."]}}